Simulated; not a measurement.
{"formula": "PbCrO4", "space_group": "P2_1/c", "property": "the gap and the moments in HISS, a hybrid with two range separations", "method": {"name": "a middle-range hybrid, starting from the crystal as relaxed in r²SCAN", "program": "dft", "run_in": "HISS", "in_general": "HISS has exact exchange only at middle range (Lucero et al., 2012). Spin–orbit coupling and zero-point motion are left out. Allowing for those, in our tests it usually beat HSE06 in main-group semiconductors above 1.5 eV (tetrahedral ones mostly within 0.3), copper and silver halides, and wide-gap ionic crystals, though there it stays too narrow. Narrower gaps were too wide, and transition-metal oxides' by up to 3 eV. The DFT code gives the levels and the moments, and our own scripts find the band edges among them.", "caveats": ["Spin–orbit coupling, which is left out, may narrow this gap. In our tests on 186 insulators with lead, pooled over methods from PBE and r²SCAN to hybrids and G₀W₀, it took 0.3 eV off the gap in the median, and up to 1.4.", "The authors of HISS fitted its three parameters partly to the band gaps of a small set of solids, and this crystal may have been among them."]}, "notes": ["The DFT code calculated the crystal as relaxed in r²SCAN, with no atom moved, in HISS, which has exact exchange only at middle range, on PBE: at most 36%, where two electrons are 0.8 Å apart, and none where they meet or are far apart."], "values": {"band_gap_by_HISS_in_eV": 3.22, "excess_of_the_least_direct_gap_over_the_band_gap_by_HISS_in_eV": 0.09}, "structure": {"cell": {"a": 6.805, "b": 7.437, "c": 8.741, "beta": 127.18}, "sites": [["Pb", "4e", 0.1803, 0.1406, 0.2825], ["Cr", "4e", 0.3206, 0.6649, 0.2013], ["O", "4e", 0.1437, 0.6556, 0.6267], ["O", "4e", 0.1936, 0.509, 0.2486], ["O", "4e", 0.3472, 0.5995, 0.0333], ["O", "4e", 0.3983, 0.2113, 0.1125]], "relaxed_in": "r²SCAN", "starting_structure": "a measured one from the Crystallography Open Database"}, "notes_on_the_results": {"notes": ["Band gap (HISS): 3.22 eV, indirect, from a point near k = (0.45, 0, −0.29) to the zone-boundary point k = (0.5, 0, 0). At their nearest, the two edges' k-points lie 0.30 Å⁻¹ apart. The least direct gap is 3.30 eV, at a point near k = (0.48, 0.01, −0.17). Spin–orbit coupling, which is left out, may narrow this gap. In our tests on 186 insulators with lead, pooled over methods from PBE and r²SCAN to hybrids and G₀W₀, it took 0.3 eV off the gap in the median, and up to 1.4. r²SCAN's own gap is 2.06 eV, and its least direct gap is 2.14 eV. Here k is in the reciprocal axes of the conventional cell."]}, "run_times": {"this_calculation": ["HISS single point with band energies (24 atoms, 36 k-points, bands at 6 k-points): 6.1 min on 16 vCPUs (AMD EPYC)."]}}